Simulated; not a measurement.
{"formula": "Fe2PdSe4", "space_group": "C2/m", "property": "Bader charges", "method": {"name": "r²SCAN, with Bader's analysis of the density", "program": "our DFT code", "known_error": "In our tests on over 100 crystals, our DFT code's and VASP's mean charges of an element differed by 0.01 e in the median, and by about 0.3 e at most, in perchlorates, where our DFT code's match a calculation with all the electrons."}, "notes": ["Sites are numbered by element in the order of the structure's list, and are given only where an element's atoms differ by 0.05 e or more.", "A Bader charge is not an oxidation state: in a salt it's usually smaller, and in an alloy it also counts how the atoms share the space.", "Our own script averages the atoms' charges, and gives any maximum of the density on a bond between two like atoms of a non-metal or metalloid to those atoms.", "Electrons between the atoms, as in an electride, count as an atom's unless the density has a maximum there.", "The remaining notes are on the crystal's structure and ground state.", "Without a U, r²SCAN can turn an insulating sulfide or selenide with moments into a metal, as r²SCAN did GaV₄S₈ in our tests, though most such metals had no gap in HSE06 either.", "r²SCAN can give a metal moments that are too large, or that the real one lacks, and can choose the wrong order."], "structure": {"cell": {"a": 12.907, "b": 3.63, "c": 6.334, "beta": 115.83}, "sites": [["Fe", "4i", 0.2594, 0, 0.3054], ["Pd", "2a", 0, 0, 0], ["Se", "4i", 0.1132, 0, 0.4508], ["Se", "4i", 0.3565, 0, 0.0159]], "relaxed_in": "r²SCAN", "starting_structure": "a calculated one from the Alexandria database"}, "values": {"mean_charges_e": {"Fe": 1.0, "Pd": 0.25, "Se": -0.56}, "charges_of_unlike_sites_e": {"Se1": -0.6, "Se2": -0.52}, "mean_basin_volumes_Å3": {"Fe": 10.9, "Pd": 16.4, "Se": 23.8}}, "ground_state": {"method": "r²SCAN", "program": "our DFT code", "energy_above_hull_meV_per_atom": 82, "magnetic_order": "antiferromagnetic"}, "run_times": {"this_property": ["Our DFT code, r²SCAN single point with Bader charges (14 atoms, 384 k-points, spin-polarised): 2.1 min on 16 vCPUs (AMD EPYC)."]}}